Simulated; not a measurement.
{"formula": "Bi2MnTe4", "space_group": "R-3m", "property": "relaxed structure and ground state", "method": {"name": "r²SCAN+rVV10", "program": "dft", "spin_orbit_shift_from": {"band gap": "r²SCAN+rVV10+SOC", "formation energy": "r²SCAN+rVV10+SOC"}, "in_general": "The crystal is relaxed with density functional theory in a plane-wave PAW code, using r²SCAN+rVV10, with spin. That is r²SCAN, a meta-GGA functional, with the nonlocal rVV10 term for dispersion forces. DFT starts from a learned potential's guess (PET-MAD or PET-OMat) where that lies near the starting structure, and from the starting structure too where the guess goes far. A few collinear magnetic orders are tried wherever a moment survives, and the relaxation keeps the starting symmetry unless such an order lowers it. All this is at 0 K, for perfectly ordered crystals, without zero-point energy, spin–orbit coupling or a Hubbard U."}, "structure": {"cell": {"a": 4.311, "c": 41.716}, "sites": [["Bi", "6c", 0, 0, 0.4217], ["Mn", "3a", 0, 0, 0], ["Te", "6c", 0, 0, 0.1299], ["Te", "6c", 0, 0, 0.2963]], "relaxed_in": "r²SCAN+rVV10", "starting_structure": "a measured one from the Crystallography Open Database", "before_relaxation": {"space_group": "R-3m", "cell": {"a": 4.334, "c": 40.91}, "sites": [["Bi", "6c", 0, 0, 0.4249], ["Mn", "3a", 0, 0, 0], ["Te", "6c", 0, 0, 0.1333], ["Te", "6c", 0, 0, 0.2944]]}}, "values": {"volume_Å3_per_atom": 31.97, "density_g_per_cm3": 7.3, "formation_energy_eV_per_atom": -0.341, "cohesive_energy_eV_per_atom": 2.99, "band_gap_eV": 0.92, "least_direct_gap_eV": 1.04, "formation_energy_with_spin_orbit_eV_per_atom": -0.285, "band_gap_with_spin_orbit_eV": 0.0, "magnetic_order": "antiferromagnetic", "net_spin_moment_μB_per_formula_unit": 0.0, "largest_atomic_spin_moment_μB": 4.47}, "measured": ["Measured at an unlisted temperature: a = 4.334 Å and c = 40.910 Å (Lee et al., CrystEngComm, 2013; COD 7210230). The relaxed volume is 0.9% larger. In the measured cell, the relaxed fractional coordinates put every atom within 0.14 Å of its measured place."], "notes_on_the_results": {"notes": ["Relaxed Bi₂MnTe₄: space group R-3m, 7 atoms in the primitive cell, 31.97 Å³ per atom, 7.30 g/cm³", "Neighbours: Bi has 6 Te (3 at 3.03 and 3 at 3.28 Å) [BiTe₆ octahedron, angles 82 to 94°]. Mn has 6 Te at 2.93 Å [MnTe₆ octahedron, angles 85 to 95°]. Te1 has 3 Bi at 3.03 Å. Te2 has 3 Mn at 2.93 Å and 3 Bi at 3.28 Å.", "The strongest bonds, judged by their lengths, form layers, and the shortest contact between those is Te–Te at 3.95 Å.", "DFT ends in this structure both from the starting structure and from a learned potential's guess.", "Formation energy: −0.341 eV per atom, from rhombohedral Bi (space group R-3m), antiferromagnetic δ-Mn (space group Im-3m, lower in r²SCAN+rVV10 than its usual form) and trigonal Te (space group P3_121).", "Magnetism: antiferromagnetic, with no net moment. Spins are parallel out to 12.93 Å, and opposed in all of the Mn–Mn pairs at 14.13 Å and in all at 14.77 Å. The spins form alternating (001) layers, 13.9 Å apart. The moments within atomic spheres, whose radii are about 0.4 of each atom's shortest bond and so grow with it, are Mn ±4.47, Te1 ±0.05 μB.", "This is the lowest state found from five collinear starts. On the structure relaxed from parallel spins, rougher runs with fewer k-points give the states these energies in meV per Mn, by the share of Mn–Mn pairs that are opposed: this order (none at 4.31 Å, none at 7.47 Å and all at 14.15 Å), −2.3; parallel, 0; 2/3 at 4.31 Å, 2/3 at 7.47 Å and 1/3 at 14.15 Å, +1.1; 2/3 at 4.31 Å, 1/3 at 7.47 Å and 2/3 at 14.15 Å, +1.3. With each relaxed and with the full k-points, this state lies 2.4 meV per Mn below parallel spins. The list leaves out further states, from +1.3 up.", "Band gap (r²SCAN+rVV10): 0.92 eV, indirect. The least direct gap is 1.04 eV. That is in the zone of the magnetic cell, which is twice as large as the crystal's primitive cell and folds its bands.", "Band gap in r²SCAN+rVV10, with spin–orbit coupling: none, or at most 0.04 eV. Without it the gap is 0.92 eV.", "Spin moments in μB with the coupling (and without it, on the same k-mesh), given without their signs, and started from the ground state's own along c: Mn 4.46 (4.47). Orbital moments aren't counted.", "In r²SCAN+rVV10 the coupling raises the formation energy by 0.056 eV per atom, to −0.285."]}, "run_times": {"this_calculation": ["r²SCAN+rVV10 single point, 9 runs (spin-polarised): from 28 s (7 atoms, 64 k-points, light settings) to 90 s (14 atoms, 49 k-points) on 4 vCPUs, summing to 7.2 min.", "r²SCAN+rVV10 single point, 3 runs (spin-polarised, light settings): from 13 s (14 atoms, 64 k-points) to 29 s (28 atoms, 32 k-points) on 16 vCPUs (AMD EPYC), summing to 57 s.", "r²SCAN+rVV10 relaxation, 2 runs (7 atoms, 49 k-points, spin-polarised): 2.4 min (6 steps) and 3.7 min (11 steps) on 4 vCPUs (Intel Xeon).", "r²SCAN+rVV10 relaxation, 4 runs (spin-polarised): from 45 s (7 atoms, 196 k-points, 7 steps) to 2.2 min (7 atoms, 100 k-points, 8 steps) on 16 vCPUs, summing to 4.7 min.", "r²SCAN+rVV10 single point with band energies, 3 runs (14 atoms, 100 k-points, spin-polarised): from 41 s (bands at 58 k-points) to 57 s (bands at 12 k-points) on 16 vCPUs, summing to 2.4 min.", "r²SCAN+rVV10+SOC single point with band energies (14 atoms, 49 k-points, bands at 9 k-points): 2.0 min on 16 vCPUs (AMD EPYC).", "Together these used 3.6 vCPU-hours."]}}